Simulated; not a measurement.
{"formula": "AgVTeO5", "space_group": "P2_1/c", "property": "elastic stiffness", "method": {"name": "r²SCAN, from the stresses under strains of about 1% with the atoms relaxed, at 0 K", "program": "dft", "known_error": "In our tests of r²SCAN on semiconductors and insulators without moments, the bulk modulus was typically 6% from the measured one (167 crystals), and the shear modulus 4%, mostly too high (57)."}, "notes": ["The constants are the independent ones, in Voigt's notation, with x along a and y in the plane of a and b.", "The first three moduli are a polycrystal's, as Hill's means of Reuss's and Voigt's bounds, and they give the sound speeds and the Debye temperature. The hydrostatic bulk modulus is a single crystal's, in the limit of zero pressure. The minimum conductivity is Cahill's estimate of what vibrations alone would carry in the same solid fully disordered, at high temperature, and isn't the crystal's.", "An elastically stable crystal can still have unstable vibrations.", "The values leave out spin–orbit coupling.", "The remaining notes are on the crystal's structure and ground state.", "r²SCAN puts Cu's and Ag's filled d levels too high, so such a compound's gap is typically 0.8 to 1.5 eV too narrow, and can close."], "structure": {"cell": {"a": 5.73, "b": 11.64, "c": 6.83, "beta": 102.21}, "sites": [["Ag", "4e", 0.1982, 0.2181, 0.1971], ["V", "4e", 0.3199, 0.6221, 0.5854], ["Te", "4e", 0.2436, 0.5602, 0.101], ["O", "4e", 0.1246, 0.0895, 0.5164], ["O", "4e", 0.1367, 0.7113, 0.6685], ["O", "4e", 0.1601, 0.5503, 0.3593], ["O", "4e", 0.4363, 0.5216, 0.7762], ["O", "4e", 0.4605, 0.1963, 0.9761]], "relaxed_in": "r²SCAN", "starting_structure": "a calculated one from the Materials Project"}, "values": {"bulk_modulus_GPa": 46.5, "shear_modulus_GPa": 18.5, "young_modulus_GPa": 49.0, "poisson_ratio": 0.32, "elastically_stable": true, "elastic_constants_GPa": {"C11": 71.4, "C12": 33.0, "C13": 57.2, "C22": 47.2, "C23": 28.5, "C33": 107, "C44": 16.0, "C55": 27.5, "C66": 20.2, "C15": 7.4, "C25": 3.7, "C35": 11.8, "C46": 1.6}, "density_g_per_cm3": 5.47, "hydrostatic_bulk_modulus_GPa": 41.5, "bulk_modulus_bounds_GPa": [41.5, 51.5], "shear_modulus_bounds_GPa": [17.1, 19.9], "universal_anisotropy_index": 1.1, "bulk_over_shear_modulus": 2.51, "young_moduli_along_x_y_z_GPa": [32.9, 31.9, 60.3], "linear_compressibilities_along_x_y_z_per_TPa": [4.29, 16.7, 3.12], "longitudinal_sound_speed_km_per_s": 3.61, "transverse_sound_speed_km_per_s": 1.84, "mean_sound_speed_km_per_s": 2.06, "debye_temperature_K": 255, "minimum_lattice_thermal_conductivity_W_per_m_K": 0.7}, "ground_state": {"method": "r²SCAN", "program": "dft", "energy_above_hull_meV_per_atom": 0, "magnetic_order": "none"}, "run_times": {"this_property": ["r²SCAN relaxation in a fixed cell for the elastic constants, 9 runs (32 atoms, 40 k-points): from 26 s (5 steps) to 75 s (8 steps) on 16 vCPUs (AMD EPYC), summing to 7.4 min."]}}